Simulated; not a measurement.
{"formula": "Hf3Al2N", "space_group": "P4_132", "property": "relaxed structure and formation energy", "method": {"name": "r²SCAN", "program": "dft", "known_error": "On alloys and other crystals with few anions or none in our tests, it missed measured formation enthalpies by 0.05 eV per atom and volumes by 1.5% on average. Its competing phases and elements may have used any of our builds. Put on one zero, their energies agreed within 0.13 meV per atom in nine of ten, but about one magnetic run in fifty ended in another state."}, "notes": ["A learned potential took the relaxation's first steps, and DFT finished it. No distortion of lower symmetry was looked for, except any that an order of spins or orbitals brings, so the crystal may be unstable against one.", "The values with spin–orbit coupling rest on a further run, with no atom moved and the spins started along c. All the others leave it out.", "The hull is built from a list of measured and predicted phases of these elements, in the same method. Most of those were relaxed by a learned potential and then loosely by DFT, which in a few left the potential's cell as it was.", "In our tests the cohesive energies of 22 transition metals missed by 0.4 eV per atom on average, and a compound carries its elements' errors in proportion.", "The states at the Fermi level are averaged over about 0.1 eV.", "The formation energy is relative to hcp Hf, fcc Al and N₂ molecules.", "Our list of phases has no other structure of this formula, so none was compared."], "caution": "Some of these results are doubtful; see the notes after them.", "structure": {"cell": {"a": 7.289}, "sites": [["Hf", "12d", 0.125, 0.2068, 0.4568], ["Al", "8c", 0.0721, 0.0721, 0.0721], ["N", "4a", 0.375, 0.375, 0.375]], "relaxed_in": "r²SCAN", "before_relaxation": {"source": "a calculated one from the Alexandria database", "space_group": "P4_132", "cell": {"a": 7.317}, "sites": [["Hf", "12d", 0.125, 0.2069, 0.4569], ["Al", "8c", 0.0715, 0.0715, 0.0715], ["N", "4a", 0.375, 0.375, 0.375]]}}, "values": {"formation_energy_eV_per_atom": -0.909, "energy_above_hull_meV_per_atom": 59, "cohesive_energy_eV_per_atom": 6.09, "band_gap_eV": 0.0, "states_at_fermi_level_per_eV_per_atom": 0.57, "unenhanced_sommerfeld_coefficient_mJ_per_K2_per_mol_of_atoms": 1.35, "density_g_per_cm3": 10.35, "volume_Å3_per_atom": 16.14, "magnetic_order": "ferromagnetic", "kind_of_order_is_decided_in_this_method": false, "net_moment_μB_per_formula_unit": 0.45, "formation_energy_with_spin_orbit_eV_per_atom": -0.91, "band_gap_with_spin_orbit_eV": 0.0, "dimensions_of_bonding": 3, "is_polar": false, "nearest_neighbours_Å": {"Hf–N": 2.28, "Al–Al": 2.69}, "neighbours": {"Hf": "2 N at 2.28 Å (157° apart), 6 Al (2 at 3.00, 2 at 3.03 and 2 at 3.12 Å) and 6 Hf (2 at 3.00 and 4 at 3.09 Å)", "Al": "3 Al at 2.69 Å and 9 Hf (3 at 3.00, 3 at 3.03 and 3 at 3.12 Å)", "N": "6 Hf at 2.28 Å"}, "lowest_mixture_of_other_formulas": [{"formula": "Hf3AlN", "space_group": "Cmcm", "share_of_atoms": 0.556, "formation_energy_eV_per_atom": -1.051, "structure_is_from": "the Materials Project"}, {"formula": "HfAl2", "space_group": "P6_3/mmc", "share_of_atoms": 0.333, "formation_energy_eV_per_atom": -0.512, "structure_is_from": "the Materials Project"}, {"formula": "HfN", "space_group": "P6_3/mmc", "share_of_atoms": 0.111, "formation_energy_eV_per_atom": -1.918, "structure_is_from": "OQMD"}], "energy_above_that_mixture_meV_per_atom": 59}, "notes_on_the_results": {"notes": ["The HfN in the mixture lies 39 meV per atom below a measured form, which is in space group Fm-3m (COD 1539063).", "The magnetic order is undecided, since the lowest states are too close to rank with confidence. DFT often gives a metal weak moments that the real one lacks, so this one's may not be real.", "Its states at the Fermi level have no value with spin–orbit coupling, since the ground state and the further runs with it and without it don't all have the same net moment, which may or may not be the coupling's doing."]}, "run_times": {"relaxation_and_ground_state": ["The learned potential PET-MAD, first guess at the structure, which DFT may not use (24 atoms): 10 s on 4 vCPUs (Intel Xeon).", "r²SCAN single point, 12 runs: from 21 s to 3.9 min (both of those: 24 atoms, 5×5×5 k-mesh, spin-polarised, light settings) on 4 vCPUs, summing to 18 min.", "r²SCAN single point, 2 runs (24 atoms, 5×5×5 k-mesh, spin-polarised, light settings): 14 to 53 s each on 16 vCPUs.", "r²SCAN relaxation (24 atoms, 5×5×5 k-mesh, spin-polarised, 5 steps): 76 s on 4 vCPUs (Intel Xeon 6975P-C).", "r²SCAN single point with band energies (24 atoms, 256 k-points, bands at 51 k-points, spin-polarised): 5 s on one H100 GPU.", "r²SCAN single point with density of states (24 atoms, 54 k-points, 432-point k-mesh for the density of states, spin-polarised): 51 s on 4 vCPUs (Intel Xeon 6975P-C).", "r²SCAN+SOC single point with density of states (24 atoms, 54 k-points, 432-point k-mesh for the density of states): 9 s on one H100 GPU.", "Together these used 1.7 vCPU-hours and 13 s of an H100."]}}